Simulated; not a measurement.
{"formula": "Ca4MgNi3Si8O24", "space_group": "C2", "property": "Bader charges", "method": {"name": "r²SCAN+U (U = 2.4 eV on Ni), with Bader's analysis of the density", "program": "our DFT code", "known_error": "In our tests on over 100 crystals, our DFT code's and VASP's mean charges of an element differed by 0.01 e in the median, and by about 0.3 e at most, in perchlorates, where our DFT code's match a calculation with all the electrons."}, "notes": ["Sites are numbered by element in the order of the structure's list, and are given only where an element's atoms differ by 0.05 e or more.", "A Bader charge is not an oxidation state: in a salt it's usually smaller, and in an alloy it also counts how the atoms share the space.", "Our own script averages the atoms' charges, and gives any maximum of the density on a bond between two like atoms of a non-metal or metalloid to those atoms.", "The remaining notes are on the crystal's structure and ground state.", "In our tests on oxides of divalent Mn or Ni, the gap in r²SCAN with a U was mostly too narrow, by up to 1.8 eV.", "r²SCAN+U can choose the wrong magnetic order, or give one to a crystal that really has none."], "values": {"mean_charges_e": {"Ca": 1.64, "Mg": 1.77, "Ni": 1.4, "Si": 3.32, "O": -1.63}, "charges_of_unlike_sites_e": {"O1": -1.55, "O2": -1.55, "O3": -1.61, "O4": -1.61, "O5": -1.65, "O6": -1.59, "O7": -1.59, "O8": -1.59, "O9": -1.7, "O10": -1.7, "O11": -1.7, "O12": -1.7}, "mean_basin_volumes_Å3": {"Ca": 11.6, "Mg": 4.5, "Ni": 8.7, "Si": 2.8, "O": 14.1}}, "structure": {"cell": {"a": 9.764, "b": 8.893, "c": 10.487, "beta": 105.93}, "sites": [["Ca", "2a", 0, 0.0013, 0], ["Ca", "2b", 0, 0.0004, 0.5], ["Ca", "4c", 0.001, 0.4039, 0.7484], ["Mg", "2a", 0, 0.6121, 0], ["Ni", "2b", 0, 0.6123, 0.5], ["Ni", "4c", 0.0001, 0.7937, 0.7501], ["Si", "4c", 0.2133, 0.1093, 0.7604], ["Si", "4c", 0.2129, 0.11, 0.2606], ["Si", "4c", 0.2131, 0.2958, 0.5109], ["Si", "4c", 0.2128, 0.2965, 0.0103], ["O", "4c", 0.1161, 0.616, 0.6965], ["O", "4c", 0.1159, 0.7897, 0.4464], ["O", "4c", 0.1163, 0.7901, 0.9469], ["O", "4c", 0.1159, 0.6149, 0.1962], ["O", "4c", 0.138, 0.4536, 0.9648], ["O", "4c", 0.1397, 0.4539, 0.4654], ["O", "4c", 0.1397, 0.9518, 0.215], ["O", "4c", 0.1394, 0.9516, 0.7145], ["O", "4c", 0.1487, 0.1846, 0.3779], ["O", "4c", 0.1489, 0.1843, 0.8776], ["O", "4c", 0.1489, 0.2211, 0.1277], ["O", "4c", 0.1487, 0.2211, 0.6279]], "relaxed_in": "r²SCAN+U (U = 2.4 eV on Ni)", "starting_structure": "a calculated one from the Materials Project"}, "ground_state": {"method": "r²SCAN+U", "program": "our DFT code", "energy_above_hull_meV_per_atom": 0, "magnetic_order": "antiferromagnetic"}, "run_times": {"this_property": ["Our DFT code, r²SCAN+U single point with Bader charges (80 atoms, 48 k-points, spin-polarised): 5.4 min on 16 vCPUs (AMD EPYC)."]}}